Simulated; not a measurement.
{"formula": "K3LiCr2Cl9", "space_group": "P-3m1", "property": "relaxed structure and formation energy", "method": {"name": "r²SCAN+U (U = 1 eV on Cr)", "program": "dft", "known_error": "On oxides and halides with a U in our tests, it missed measured formation enthalpies by 0.03 eV per atom and volumes by 1% on average. Its competing phases and elements may have used any of our builds. Put on one zero, their energies agreed within 0.13 meV per atom in nine of ten, but about one magnetic run in fifty ended in another state."}, "notes": ["A learned potential took the relaxation's first steps, and DFT finished it. No distortion of lower symmetry was looked for, except any that an order of spins or orbitals brings, so the crystal may be unstable against one.", "The hull is built from a list of measured and predicted phases of these elements, in the same method. Most of those were relaxed by a learned potential and then loosely by DFT, which in a few left the potential's cell as it was.", "The energies of the metals with a U, and of O₂, F₂ and Cl₂, each have a shift that is fitted to measured formation enthalpies.", "A label such as K1 counts that element's sites, in the structure's order.", "The formation energy is relative to bcc K, bcc Li, Cr's fitted energy and Cl₂'s fitted energy.", "Our list of phases has no other structure of this formula, so none was compared.", "In our tests on five chlorides and bromides, the gap in r²SCAN with a U was up to 1.5 eV too narrow.", "r²SCAN+U can choose the wrong magnetic order, or give one to a crystal that really has none."], "caution": "Some of these results are doubtful; see the notes after them.", "values": {"formation_energy_eV_per_atom": -1.814, "energy_above_hull_meV_per_atom": 33, "band_gap_eV": 0.31, "gap_is_direct": false, "least_direct_gap_eV": 0.32, "density_g_per_cm3": 2.55, "volume_Å3_per_atom": 23.74, "magnetic_order": "ferromagnetic", "kind_of_order_is_decided_in_this_method": false, "net_moment_μB_per_formula_unit": 7.0, "dimensions_of_bonding": 3, "is_polar": false, "nearest_neighbours_Å": {"Cr–Cl": 2.37, "Li–Cl": 2.53, "K–Cl": 3.41}, "neighbours": {"K1": "12 Cl (6 at 3.45 and 6 at 3.47 Å) [KCl₁₂ cuboctahedron]", "K2": "12 Cl (3 at 3.41, 6 at 3.48 and 3 at 3.58 Å) [KCl₁₂ cuboctahedron]", "Li": "6 Cl at 2.53 Å [LiCl₆ octahedron]", "Cr": "6 Cl (3 at 2.37 and 3 at 2.47 Å) [CrCl₆ octahedron]", "Cl1": "2 Cr at 2.47 Å (180° apart) and 4 K (2 at 3.47 and 2 at 3.58 Å)", "Cl2": "1 Cr at 2.37 Å, 1 Li at 2.53 Å and 4 K (1 at 3.41, 1 at 3.45 and 2 at 3.48 Å)"}, "lowest_mixture_of_other_formulas": [{"formula": "K2LiCrCl6", "space_group": "P-3m1", "share_of_atoms": 0.667, "formation_energy_eV_per_atom": -1.903, "structure_is_from": "Alexandria"}, {"formula": "KCrCl3", "space_group": "P2_1/c", "share_of_atoms": 0.333, "formation_energy_eV_per_atom": -1.737, "structure_is_from": "our own calculations"}], "energy_above_that_mixture_meV_per_atom": 33}, "structure": {"cell": {"a": 6.943, "c": 8.529}, "sites": [["K", "1a", 0, 0, 0], ["K", "2d", "1/3", "2/3", 0.3476], ["Li", "1b", 0, 0, 0.5], ["Cr", "2d", "1/3", "2/3", 0.8304], ["Cl", "3e", 0.5, 0, 0], ["Cl", "6i", 0.1698, 0.8302, 0.6745]], "relaxed_in": "r²SCAN+U (U = 1 eV on Cr)", "before_relaxation": {"source": "a calculated one from the Alexandria database", "space_group": "P-3m1", "cell": {"a": 6.991, "c": 8.584}, "sites": [["K", "1a", 0, 0, 0], ["K", "2d", "1/3", "2/3", 0.3453], ["Li", "1b", 0, 0, 0.5], ["Cr", "2d", "1/3", "2/3", 0.8305], ["Cl", "3e", 0.5, 0, 0], ["Cl", "6i", 0.1709, 0.8291, 0.6758]]}}, "notes_on_the_results": {"notes": ["Through its 6 Cl, Li shares corners with 6 Cr. Through its 6 Cl, Cr shares corners with 3 Li and 3 Cr (Cr–Cl–Cr 180°). That count leaves out K.", "The magnetic order is undecided, since the lowest states are too close to rank with confidence.", "In its magnetic order, a distortion strains the crystal by up to 0.7% and shifts atoms by up to 0.06 Å, which is averaged out in the structure that is given. Before that averaging, Cr has 6 Cl at 2.34 to 2.49 Å.", "Occupations of the d shells' natural orbitals, out of 1 for each spin, with U = 1 eV on Cr: Cr, majority 0.99 × 3, 0.67, 0.32 and minority 0.19, 0.16, 0.07, 0.06 × 2.", "The electrons with a U may settle in several states, and this is the lowest that a search found in this cell.", "Both edges of the gap belong to the majority spin. The least direct gap within one spin lies at L."]}, "run_times": {"relaxation_and_ground_state": ["The learned potential PET-OMat, first guess at the structure, which DFT may not use (15 atoms): 10 s on 4 vCPUs (AMD EPYC).", "r²SCAN+U single point (15 atoms, 36 k-points, spin-polarised): 34 s on 4 vCPUs (Intel Xeon).", "r²SCAN+U search for the lowest filling of the orbitals, 3 runs (15 atoms, 9 k-points, spin-polarised, light settings): 25 s to 5.5 min each on 4 vCPUs (Intel Xeon), summing to 6.4 min.", "r²SCAN+U single point, 9 runs (15 atoms, spin-polarised): from 17 s to 77 s (both of those: 36 k-points) on 4 vCPUs (Intel Xeon), summing to 5.9 min.", "r²SCAN+U single point, 19 runs (spin-polarised): from 9 s (15 atoms, 64 k-points, light settings) to 51 s (30 atoms, 36 k-points, light settings) on 16 vCPUs, summing to 7.8 min.", "r²SCAN+U relaxation, 7 runs (spin-polarised): from 28 s (15 atoms, 120 k-points, 2 steps) to 1.8 min (30 atoms, 60 k-points, 7 steps) on 16 vCPUs (Intel Xeon), summing to 6.8 min.", "r²SCAN+U single point with band energies, 3 runs (15 atoms, 120 k-points, spin-polarised): from 17 s (bands at 15 k-points) to 43 s (bands at 116 k-points) on 16 vCPUs (Intel Xeon), summing to 88 s.", "Together these used 5.1 vCPU-hours."]}}